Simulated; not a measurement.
{"series": "Capture at the levels of Mo_Si in 4H-SiC", "what_changes": "the charge", "about": "These values are gathered from the members' own records, and the series may have further members that aren't given here. A pair of members is compared in the methods that have both. The methods disagree on it if two put it in opposite orders, each by more than any stated margin, and it's otherwise too close to tell if one is within that margin. Signs are counted likewise. A percentage is null where the mean size is within the margin. Agreement between methods doesn't show that they're right.", "quantities": [{"quantity": "the level above the valence band, in eV", "methods_and_checks": ["DFT, in supercells of 120 to 224 sites, with the screened hybrid HSE06, r²SCAN with 1/ε∞ of exact exchange (DD-r²SCAN), the middle-range hybrid HISS and plain r²SCAN. Each has its own band edges and its own curves, along the line between the two charges' minima. A small v is a vacancy. HSE06's levels passed their lab check, missing 55 measured ones, mostly in Si, Ge and GaN, by 0.13 eV on average (10% of the gap), while HISS's and r²SCAN's failed it. HSE06's differences within a host missed by 0.14 eV, nearly their own mean size, its only three in oxides were about 0.4 eV too shallow, and no gate oxide or silicon nitride was checked."], "members": [{"member": "(+2/+1)", "note": "It lies on the quasi-cubic site of Si.", "DD-r²SCAN": 0.64, "HISS": 0.58, "r²SCAN": 0.32}, {"member": "(+1/0)", "note": "It lies on the quasi-cubic site of Si.", "HSE06": 1.19, "DD-r²SCAN": 1.24, "HISS": 1.3, "r²SCAN": 0.88}, {"member": "(0/-1)", "note": "It lies on the quasi-cubic site of Si. Its own record has further notes. It's outside the gap in r²SCAN.", "HSE06": 3.07, "DD-r²SCAN": 3.25, "HISS": 3.4, "r²SCAN": 2.71}]}, {"quantity": "the mean of the two charges' relaxation energies, in eV", "methods_and_checks": ["DFT, in supercells of 120 to 224 sites, with the screened hybrid HSE06, r²SCAN with 1/ε∞ of exact exchange (DD-r²SCAN), the middle-range hybrid HISS and plain r²SCAN. Each has its own band edges and its own curves, along the line between the two charges' minima. A small v is a vacancy. These missed their lab check: 20 in HSE06, mostly in GaN, were too large by 0.17 eV on average (53% of their mean), as an offset and not a factor, though changes within a host were good to 28%."], "members": [{"member": "(+2/+1)", "note": "It lies on the quasi-cubic site of Si.", "HSE06": 0.33, "DD-r²SCAN": 0.34, "HISS": 0.37, "r²SCAN": 0.3}, {"member": "(+1/0)", "note": "It lies on the quasi-cubic site of Si.", "HSE06": 0.33, "DD-r²SCAN": 0.34, "HISS": 0.37, "r²SCAN": 0.31}, {"member": "(0/-1)", "note": "It lies on the quasi-cubic site of Si. Its own record has further notes.", "DD-r²SCAN": 0.31, "HISS": 0.33, "r²SCAN": 0.23}]}, {"quantity": "the classical barrier to capturing an electron, in eV, where the level is in the gap and the curves give one under 2.5", "methods_and_checks": ["DFT, in supercells of 120 to 224 sites, with the screened hybrid HSE06, r²SCAN with 1/ε∞ of exact exchange (DD-r²SCAN), the middle-range hybrid HISS and plain r²SCAN. Each has its own band edges and its own curves, along the line between the two charges' minima. A small v is a vacancy. These missed their lab check: half of 16 in HSE06 were 0.12 to 2.3 eV where the measured activation energy is under 0.09, so a high one doesn't show that the real capture is slow."], "members": [{"member": "(+2/+1)", "note": "It lies on the quasi-cubic site of Si. HSE06's is over 2.5."}, {"member": "(+1/0)", "note": "It lies on the quasi-cubic site of Si."}, {"member": "(0/-1)", "note": "It lies on the quasi-cubic site of Si. Its own record has further notes.", "HSE06": 0.04, "DD-r²SCAN": 0.0, "HISS": 0.0}]}, {"quantity": "the classical barrier to capturing a hole, in eV, where the level is in the gap and the curves give one under 2.5", "methods_and_checks": ["DFT, in supercells of 120 to 224 sites, with the screened hybrid HSE06, r²SCAN with 1/ε∞ of exact exchange (DD-r²SCAN), the middle-range hybrid HISS and plain r²SCAN. Each has its own band edges and its own curves, along the line between the two charges' minima. A small v is a vacancy. These missed their lab check: half of 16 in HSE06 were 0.12 to 2.3 eV where the measured activation energy is under 0.09, so a high one doesn't show that the real capture is slow."], "members": [{"member": "(+2/+1)", "note": "It lies on the quasi-cubic site of Si.", "HSE06": 0.04, "DD-r²SCAN": 0.07, "HISS": 0.03, "r²SCAN": 0.0}, {"member": "(+1/0)", "note": "It lies on the quasi-cubic site of Si. HSE06's, DD-r²SCAN's, HISS's and r²SCAN's rest on an extended curve."}, {"member": "(0/-1)", "note": "It lies on the quasi-cubic site of Si. Its own record has further notes. HSE06's is over 2.5."}]}]}